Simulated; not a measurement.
{"title": "SiH₂Cl₂(g) → SiHCl₂* + H*, at the two atoms of one dimer (bare Si and bare Ge) on Si₀.₇₅Ge₀.₂₅(001)-2×1, strained to the lattice of Si (−1.0%)", "sort": "dissociative adsorption", "process": "epitaxy on Si₀.₇₅Ge₀.₂₅ from the vapour, or its doping, pretreatment or contamination", "equation": "SiH₂Cl₂(g) → SiHCl₂* + H*", "surface": "Si₀.₇₅Ge₀.₂₅(001)-2×1, strained to the lattice of Si (−1.0%): rows of dimers, eight to a cell. It is clean. The site is the two atoms of one dimer (Si and Ge), which are bare. In the equation, * marks a group on the surface.", "molecules": ["dichlorosilane"], "series": [{"series": "dissociative adsorption, as the crystal changes (reaction: SiH₂Cl₂(g) → SiHCl₂* + H*; face: (001)-2×1; cover of the other sites: none; strain: that of growth on Si; at the two atoms of one dimer (bare Si and bare Ge))", "what_changes": "the crystal", "here": "Si₀.₇₅Ge₀.₂₅"}, {"series": "dissociative adsorption, as the site's atoms change (reaction: SiH₂Cl₂(g) → SiHCl₂* + H*; crystal: Si₀.₇₅Ge₀.₂₅; face: (001)-2×1; cover of the other sites: none; site: the two atoms of one dimer; strain: that of growth on Si)", "what_changes": "the site's atoms", "here": "at the two atoms of one dimer (bare Si and bare Ge)"}, {"series": "dissociative adsorption, as the reaction changes (crystal: Si₀.₇₅Ge₀.₂₅; face: (001)-2×1; cover of the other sites: none; strain: that of growth on Si; at the two atoms of one dimer (bare Si and bare Ge))", "what_changes": "the reaction", "here": "SiH₂Cl₂(g) → SiHCl₂* + H*"}], "method": {"slab": "The slab has 7 atomic layers, and was built, before its strain, at the weighted mean of the r²SCAN+rVV10 lattice constants of Si and Ge. Its atoms are in one fixed random arrangement, apart from the site's, and other arrangements would give other values. Its lowest two layers are held, as is the underside's ending of H. The top's reconstruction and cover were chosen, and weren't tested against others. For this record DFT relaxed all but the 64 held atoms of the slab's 144 (Ge₂₈Si₈₄H₃₂), in a periodic cell of 15.37 by 15.37 Å at 90° (2.36 nm²) that is 25 Å high.", "dft": "Plane-wave PAW DFT in our DFT code, with a cutoff of 510 eV (around which the plane waves fade out), the single k-point (0.25, 0.25), Gaussian smearing of 0.02 eV and a dipole correction. Each gas is one molecule in a box, at the same cutoff. Structures were converged on r²SCAN+rVV10's own forces, to 0.03 eV/Å unless a doubt says otherwise, by our optimiser, in which a learned potential only chooses the next point. Each energy is then a single point with a search for lower electronic states, magnetic ones included. The values in HSE06-D3(BJ), rev-vdW-DF2 and RPBE are such single points on r²SCAN+rVV10's structures, and not those methods' own minima or saddles. RPBE has no dispersion term, so can put a state that dispersion binds, as it does a large adsorbed molecule, far too high.", "search": "Paths were searched with the potential PET-MAD (PET-MAD-S 1.6, learned from r²SCAN without spin), with D3(BJ) added. From 2 choices of reacting atoms it relaxed 227 poses with the bonds half made, tried to climb from 34 of them to saddles, and drove the bonds from 52 other starts, and found 10 paths, repeats included. The choices were of these sorts: SiHCl₂ goes to the Si atom and H to the Ge atom; SiHCl₂ goes to the Ge atom and H to the Si atom. Some of those tries were on this slab with its other bare atoms of group IV capped by H, since the potential can let them catch the fragments. A saddle from there was only a first guess on the bare slab. 4 of the lowest paths were then tried in DFT. The record gives one that runs downhill from the gas if there is one, and otherwise the lowest, preferring those without side reactions. Each saddle has a negative curvature in DFT, and was followed down on both sides. A lower path, or another reaction altogether, may exist. Any barrier between the gas and the path's start wasn't searched for in DFT.", "zero_point_terms": "They are harmonic, from the vibrations of 11 atoms at and around the reacting bonds, with all the others held. Each is for r²SCAN+rVV10's own states, and needn't suit a method whose value is between others.", "warnings": "The optimiser's points go through the program's interface for dynamics, which can warn of a trajectory's energy whenever the search jumps to an unrelated structure. A real change of electronic state at a given structure shows against its single point, and is then listed as a doubt."}, "known_errors": ["This sort of step missed our check against measurements. Against 3 measured activation energies of hydrides' and HCl's sticking on Si(001) and Ge(001), with zero-point terms added and the lowest of our mechanisms for each, r²SCAN+rVV10 was off by 0.33 eV on average (98% of their mean size), and too low in each. On the same structures the error was 0.26 eV (77%) in HSE06-D3(BJ), 0.21 eV (62%) in rev-vdW-DF2, 0.19 eV (57%) in RPBE. An apparent activation energy of sticking is only a rough measure of the saddle's energy from the gas.", "In 94 random steps of this kind, a second search with two to four times the tries found a path more than 0.1 eV lower, or one with no barrier, in 6, where barriers averaged 1.0 eV. Six slower ones hadn't ended, and neither search can find a mechanism that wasn't among its routes.", "On our structures, mostly of non-metals, VASP's single points repeated 133 of r²SCAN+rVV10's barriers to 0.008 eV on average (1% of their mean size), and 159 reaction energies to 0.012 eV (1%). A finer k-mesh moved such values by under 0.01 eV on average (under 1%), and by 0.17 eV at most.", "Energies are electronic ones, extrapolated to no smearing, with no zero-point, thermal or entropy terms and no spin–orbit coupling. They hold for this slab and coverage, and the slab's size wasn't varied for this case."], "reacting_bonds": {"site_and_mechanism": "SiHCl₂ goes to the Ge atom and H to the Si atom", "bonds_to_form": ["Si145–Ge12", "H148–Si11"], "bonds_to_break": ["Si145–H148"]}, "outcome": "One saddle was found on the path.", "values": [{"quantity": "barrier", "definition": "The energy of the saddle less that of the adsorbed complex. The path itself starts 0.12 eV above the latter, and no barrier between those two was calculated.", "eV": {"r²SCAN+rVV10": 0.43, "HSE06-D3(BJ)": 0.49, "rev-vdW-DF2": 0.51, "RPBE": 0.49}, "agreement": "The slab's 3 methods with dispersion span 0.08 eV, or 19% of r²SCAN+rVV10's value.", "zero_point_term_to_add_eV": {"r²SCAN+rVV10": -0.02}}, {"quantity": "saddle's energy from the gas", "definition": "The energy of the saddle less that of the reactants apart. It's negative where the saddle lies below the gas's level.", "eV": {"r²SCAN+rVV10": -0.05, "HSE06-D3(BJ)": -0.15, "rev-vdW-DF2": 0.05, "RPBE": 0.67}, "agreement": "The slab's 3 methods with dispersion disagree on the sign, and span 0.20 eV. RPBE, without dispersion, has the opposite sign to r²SCAN+rVV10.", "zero_point_term_to_add_eV": {"r²SCAN+rVV10": -0.01}}, {"quantity": "reverse barrier", "definition": "The energy of the saddle less that of the path's end.", "eV": {"r²SCAN+rVV10": 2.05, "HSE06-D3(BJ)": 2.1, "rev-vdW-DF2": 1.88, "RPBE": 1.79}, "agreement": "The slab's 3 methods with dispersion span 0.22 eV, or 11% of r²SCAN+rVV10's value.", "zero_point_term_to_add_eV": {"r²SCAN+rVV10": -0.03}}, {"quantity": "largest rise", "definition": "Each method's own largest rise from one state to a later one, between the reactants and the products, among the states that it calculated. In r²SCAN+rVV10 it's from the adsorbed complex to the saddle.", "eV": {"r²SCAN+rVV10": 0.43, "HSE06-D3(BJ)": 0.49, "rev-vdW-DF2": 0.51, "RPBE": 0.67}, "agreement": "The slab's 3 methods with dispersion span 0.08 eV, or 19% of r²SCAN+rVV10's value.", "zero_point_term_to_add_eV": {"r²SCAN+rVV10": -0.02}}, {"quantity": "adsorption energy", "definition": "The energy of the adsorbed complex less that of the reactants apart. It's negative where the gas binds, before it reacts. Only places near the reacting sites were searched.", "eV": {"r²SCAN+rVV10": -0.48, "HSE06-D3(BJ)": -0.64, "rev-vdW-DF2": -0.46, "RPBE": 0.18}, "agreement": "The slab's 3 methods with dispersion agree on the sign, and span 0.18 eV, or 38% of r²SCAN+rVV10's value. RPBE, without dispersion, has the opposite sign to r²SCAN+rVV10.", "zero_point_term_to_add_eV": {"r²SCAN+rVV10": 0.01}}, {"quantity": "reaction energy", "definition": "The energy of the path's end less that of the reactants apart. It's negative where the step releases energy. The product is the minimum in which this path ends, and may not be the lowest.", "eV": {"r²SCAN+rVV10": -2.11, "HSE06-D3(BJ)": -2.26, "rev-vdW-DF2": -1.83, "RPBE": -1.12}, "agreement": "The slab's 3 methods with dispersion agree on the sign, and span 0.43 eV, or 20% of r²SCAN+rVV10's value. RPBE, without dispersion, has the same sign as r²SCAN+rVV10.", "zero_point_term_to_add_eV": {"r²SCAN+rVV10": 0.02}}], "rate_constants": {"about": "log₁₀ of rates in s⁻¹ over one saddle at one site, by harmonic transition-state theory. Each takes its method's energies, and r²SCAN+rVV10's quantum vibrations of the atoms that the zero-point terms cover, with those under 50 cm⁻¹ raised to that. The spread is that of the methods with dispersion. It isn't the whole error, since tunnelling, other paths, anharmonic motion and the other atoms' entropy are left out. None is given where a barrier is too low for the theory, or from a molecule that the method binds by under 3kT. They haven't been checked against measurements, and aren't rates of growth or etching.", "tables": [{"of": "From the gas over the saddle. It's for a free site and an ideal gas at 1 Torr, and holds while adsorbed molecules mostly desorb again. None is given where they would mostly fill the site.", "rates": [{"celsius": 400, "log10_per_second": {"r²SCAN+rVV10": 1.4, "HSE06-D3(BJ)": 2.1, "rev-vdW-DF2": 0.6, "RPBE": -4.0}, "spread_in_decades": 1.5}, {"celsius": 600, "log10_per_second": {"r²SCAN+rVV10": 1.4, "HSE06-D3(BJ)": 2.0, "rev-vdW-DF2": 0.8, "RPBE": -2.7}, "spread_in_decades": 1.2}, {"celsius": 800, "log10_per_second": {"r²SCAN+rVV10": 1.5, "HSE06-D3(BJ)": 2.0, "rev-vdW-DF2": 1.1, "RPBE": -1.8}, "spread_in_decades": 0.9}, {"celsius": 1000, "log10_per_second": {"r²SCAN+rVV10": 1.6, "HSE06-D3(BJ)": 2.0, "rev-vdW-DF2": 1.2, "RPBE": -1.2}, "spread_in_decades": 0.8}]}, {"of": "From the adsorbed complex over the saddle. The molecule can desorb instead, so this doesn't rank gases by how readily they react.", "rates": [{"celsius": 400, "log10_per_second": {"r²SCAN+rVV10": 9.0, "HSE06-D3(BJ)": 8.6, "rev-vdW-DF2": 8.4, "RPBE": null}, "spread_in_decades": 0.6}, {"celsius": 600, "log10_per_second": {"r²SCAN+rVV10": 9.7, "HSE06-D3(BJ)": 9.4, "rev-vdW-DF2": 9.2, "RPBE": null}, "spread_in_decades": 0.5}, {"celsius": 800, "log10_per_second": {"r²SCAN+rVV10": 10.2, "HSE06-D3(BJ)": 9.9, "rev-vdW-DF2": 9.8, "RPBE": null}, "spread_in_decades": 0.4}, {"celsius": 1000, "log10_per_second": {"r²SCAN+rVV10": 10.5, "HSE06-D3(BJ)": 10.2, "rev-vdW-DF2": 10.1, "RPBE": null}, "spread_in_decades": 0.4}]}, {"of": "Backwards from the path's end over the saddle.", "rates": [{"celsius": 400, "log10_per_second": {"r²SCAN+rVV10": -2.0, "HSE06-D3(BJ)": -2.4, "rev-vdW-DF2": -0.7, "RPBE": 0.0}, "spread_in_decades": 1.7}, {"celsius": 600, "log10_per_second": {"r²SCAN+rVV10": 1.5, "HSE06-D3(BJ)": 1.2, "rev-vdW-DF2": 2.5, "RPBE": 3.0}, "spread_in_decades": 1.3}, {"celsius": 800, "log10_per_second": {"r²SCAN+rVV10": 3.7, "HSE06-D3(BJ)": 3.5, "rev-vdW-DF2": 4.5, "RPBE": 4.9}, "spread_in_decades": 1.0}, {"celsius": 1000, "log10_per_second": {"r²SCAN+rVV10": 5.2, "HSE06-D3(BJ)": 5.0, "rev-vdW-DF2": 5.9, "RPBE": 6.2}, "spread_in_decades": 0.9}]}]}, "notes": ["HSE06-D3(BJ)'s values are less sure, since the program warned of the surface before the step, the saddle, the path's end and the adsorbed complex (dispersion reference change)."], "states": {"about": "All of these are r²SCAN+rVV10's, unless a key names another method. An atom's number is its place in the cell, and a bonded neighbour is any atom within about 1.3 times the sum of the covalent radii, which at a saddle can be a mere contact. Energies count from the surface before the step, with any arriving gas far away. An imaginary wavenumber is from DFT's curvature along a direction that the optimiser's model gave, so its size is a lower limit. Stiff vibrations are the harmonic ones above 1300 cm⁻¹, of the atoms around the reacting bonds alone. Bader's charges are left out where their basins were doubtful, and on a slab with covalent bonds between like atoms, where their signs can mislead. Löwdin's are on another scale, and are too positive by the electrons that their orbitals miss, as their mean shows. A slab's gap and edges are those of the whole thin slab at its k-points, surface states and underside included, so they aren't the material's own. Those points omit Γ, so they can overstate even the slab's gap, and serve only to compare states. Where a molecule has no bound empty level, its LUMO is a state of its box. The dipole is the whole cell's, and is positive where its positive end is on top.", "in_order": [{"state": "the surface before the step", "is": "a minimum", "bonded_neighbours_Å": {"Si11": "Si27 2.32, Ge23 2.35, Ge12 2.43", "Ge12": "Si11 2.43, Si28 2.46, Si24 2.47"}, "loewdin_charges_e": {"Si11": 0.28, "Ge12": -0.16, "mean of all atoms": 0.04}, "gap_eV": {"r²SCAN+rVV10": 0.7, "HSE06-D3(BJ)": 1.08}, "band_edges_from_the_vacuum_eV": {"r²SCAN+rVV10": {"highest_filled": -5.33, "lowest_empty": -4.63}, "HSE06-D3(BJ)": {"highest_filled": -5.48, "lowest_empty": -4.4}}, "dipole_e_Å": -0.25}, {"state": "the arriving gas", "is": "a molecule of SiH₂Cl₂", "lengths_Å": {"Si145–H148": 1.47}, "stiff_vibrations_per_cm": [2268, 2280], "bonded_neighbours_Å": {"Si145": "H148 1.47, H149 1.47, Cl146 2.04, Cl147 2.04", "H148": "Si145 1.47"}, "loewdin_charges_e": {"Si145": 0.97, "H148": -0.08, "mean of all atoms": 0.07}, "homo_lumo_gap_eV": {"r²SCAN+rVV10": 7.38, "HSE06-D3(BJ)": 8.03}}, {"state": "the adsorbed complex", "is": "a minimum off the path, the lowest that was found with the gas whole, which may lie at another site", "energy_eV": -0.48, "lengths_Å": {"Si145–H148": 1.47, "Cl146–Si11": 2.68, "Si145–Si15": 3.7}, "stiff_vibrations_per_cm": [2265, 2309], "bonded_neighbours_Å": {"Si11": "Si27 2.33, Ge23 2.37, Ge12 2.47, Cl146 2.68", "Si15": "Si16 2.34, Si27 2.38, Si31 2.38", "Si145": "H148 1.47, H149 1.47, Cl147 2.03, Cl146 2.10", "Cl146": "Si145 2.10, Si11 2.68", "H148": "Si145 1.47"}, "loewdin_charges_e": {"Si11": 0.28, "Si15": -0.19, "Si145": 0.93, "Cl146": -0.14, "H148": -0.05, "mean of all atoms": 0.04}, "gap_eV": {"r²SCAN+rVV10": 0.72, "HSE06-D3(BJ)": 1.1}, "dipole_e_Å": -0.05, "other_bonds_since_the_reactants": "Si11–Cl146 formed"}, {"state": "the path's start", "is": "a minimum", "energy_eV": -0.36, "lengths_Å": {"Si145–Ge12": 4.01, "H148–Si11": 1.94, "Si145–H148": 1.53}}, {"state": "the saddle", "is": "a saddle", "energy_eV": -0.05, "lengths_Å": {"Si145–Ge12": 2.95, "H148–Si11": 1.65, "Si145–H148": 1.65}, "angles_deg": {"H148–Si145–Ge12": 82, "Si145–H148–Si11": 118}, "imaginary_wavenumber_per_cm": 136, "stiff_vibrations_per_cm": [1637, 2225], "bonded_neighbours_Å": {"Si11": "H148 1.65, Si27 2.34, Si145 2.82, Ge23 2.39, Ge12 2.47", "Ge12": "Si28 2.43, Si24 2.44, Si11 2.47, Si145 2.95", "Si145": "H149 1.48, H148 1.65, Cl147 2.04, Cl146 2.04, Si11 2.82, Ge12 2.95", "H148": "Si11 1.65, Si145 1.65"}, "loewdin_charges_e": {"Si11": 0.24, "Ge12": -0.22, "Si145": 0.95, "H148": -0.06, "mean of all atoms": 0.04}, "gap_eV": {"r²SCAN+rVV10": 0.74, "HSE06-D3(BJ)": 1.12}, "dipole_e_Å": -0.12}, {"state": "the path's end", "is": "a minimum", "energy_eV": -2.11, "lengths_Å": {"Si145–Ge12": 2.37, "H148–Si11": 1.49, "Si145–H148": 4.13}, "stiff_vibrations_per_cm": [2161, 2237], "bonded_neighbours_Å": {"Si11": "H148 1.49, Si27 2.35, Ge23 2.39, Ge12 2.44", "Ge12": "Si145 2.37, Si28 2.40, Si24 2.40, Si11 2.44", "Si145": "H149 1.48, Cl146 2.06, Cl147 2.06, Ge12 2.37", "H148": "Si11 1.49"}, "loewdin_charges_e": {"Si11": 0.21, "Ge12": -0.11, "Si145": 0.82, "H148": -0.04, "mean of all atoms": 0.04}, "gap_eV": {"r²SCAN+rVV10": 0.75, "HSE06-D3(BJ)": 1.14}, "dipole_e_Å": -0.22}]}, "structures": {"about": "Positions in Å of the reacting groups and the atoms that hold them, with the vacuum along +z. The slab is periodic in its plane, so two bonded atoms may be printed a cell apart. The minima and saddles are r²SCAN+rVV10's.", "the path's start": "Si11 8.67 7.74 14.83; Ge12 11.01 7.69 15.57; Ge23 7.79 5.69 14.02; Si24 11.44 5.85 13.98; Si27 7.85 9.73 13.94; Si28 11.44 9.50 13.96; Si145 7.90 7.94 18.07; Cl146 8.67 6.15 18.62; Cl147 9.11 9.46 18.61; H148 7.80 7.93 16.55; H149 6.55 8.11 18.63", "the saddle": "Si11 8.61 7.74 14.89; Ge12 11.01 7.69 15.45; Ge23 7.81 5.67 14.01; Si24 11.43 5.81 13.96; Si27 7.86 9.75 13.94; Si28 11.44 9.54 13.93; Si145 9.07 7.80 17.67; Cl146 9.89 5.99 18.18; Cl147 10.05 9.52 18.15; H148 8.00 7.79 16.42; H149 7.89 7.87 18.55", "the path's end": "Si11 8.34 7.73 15.16; Ge12 10.78 7.67 15.16; Ge23 7.81 5.72 14.00; Si24 11.41 5.75 13.86; Si27 7.85 9.69 13.96; Si28 11.44 9.59 13.89; Si145 11.94 7.49 17.22; Cl146 12.40 5.51 17.54; Cl147 13.70 8.56 17.10; H148 7.87 7.75 16.58; H149 11.23 7.97 18.42"}, "run_times": ["relaxations with the learned potential PET-MAD and D3(BJ) (144 atoms): 68 s on 8 vCPUs (Intel Xeon).", "r²SCAN+rVV10 relaxation in our DFT code, with the learned potential PET-MAD choosing the steps, 5 runs (144 to 149 atoms): 75 to 234 s each on 16 vCPUs (AMD EPYC).", "r²SCAN+rVV10 single point in our DFT code, with a search for lower electronic states, 8 runs (144 to 149 atoms): 207 to 307 s each on 16 vCPUs (AMD EPYC, Intel Xeon).", "search for the step's paths with the learned potential PET-MAD and D3(BJ), 2 runs (149 to 163 atoms): 4,219 to 5,501 s each on 16 vCPUs (AMD EPYC, Intel Xeon).", "r²SCAN+rVV10 relaxation of a molecule in our DFT code, with the learned potential PET-MAD choosing the steps (5 atoms): 17 s on 8 vCPUs (AMD EPYC).", "r²SCAN+rVV10 single point of a molecule in our DFT code, with a search for lower electronic states (5 atoms): 21 s on 8 vCPUs (AMD EPYC).", "r²SCAN+rVV10 search for saddles and their ends in our DFT code, with the learned potential PET-MAD choosing the steps (149 atoms): 2,118 s on 16 vCPUs (Intel Xeon).", "rev-vdW-DF2 single point of a molecule in our DFT code, with a search for lower electronic states (5 atoms): 11 s on 8 vCPUs (AMD EPYC).", "RPBE single point of a molecule in our DFT code, with a search for lower electronic states (5 atoms): 7 s on 8 vCPUs (AMD EPYC).", "HSE06-D3(BJ) single point of a molecule in our DFT code, with a search for lower electronic states (5 atoms): 16 s on 8 vCPUs (AMD EPYC).", "rev-vdW-DF2 single point in our DFT code, with a search for lower electronic states (144 atoms): 108 s on 16 vCPUs (AMD EPYC).", "RPBE single point in our DFT code, with a search for lower electronic states (144 atoms): 105 s on 16 vCPUs (AMD EPYC).", "HSE06-D3(BJ) single point in our DFT code, with a search for lower electronic states (144 atoms): 26 s on one H200.", "rev-vdW-DF2 single points on 3 structures in our DFT code, with a search for lower electronic states (149 atoms): 907 s on 16 vCPUs (Intel Xeon).", "RPBE single points on 3 structures in our DFT code, with a search for lower electronic states (149 atoms): 281 s on 16 vCPUs (AMD EPYC).", "HSE06-D3(BJ) single points on 3 structures in our DFT code, with a search for lower electronic states (149 atoms): 73 s on one H200.", "r²SCAN+rVV10 force constants by finite differences in our DFT code, 4 runs (144 to 149 atoms): 808 to 1,417 s each on 16 vCPUs (AMD EPYC).", "r²SCAN+rVV10 force constants by finite differences in our DFT code (5 atoms): 58 s on 8 vCPUs (AMD EPYC)."]}